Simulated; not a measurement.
{"formula": "PbAlO(BO3)", "space_group": "Pnma", "property": "relaxed structure and ground state", "method": {"name": "vdW-DF-cx", "program": "VASP 6.6.1", "in_general": "The crystal is relaxed with density functional theory in VASP, a plane-wave PAW code, using vdW-DF-cx, a nonlocal van der Waals functional, with spin. DFT starts from a learned potential's guess (PET-MAD or PET-OMat) where that lies near the starting structure, and from the starting structure too where the guess goes far. A few collinear magnetic orders are tried wherever a moment survives, and the relaxation keeps the starting symmetry unless such an order lowers it. All this is at 0 K, for perfectly ordered crystals, without zero-point energy, spin–orbit coupling or a Hubbard U. VASP gives the energies, forces and stresses, and our own optimiser moves the atoms and the cell, with the stress corrected for the finite cutoff.", "caveats": ["Spin–orbit coupling, which is left out, may narrow this gap. In our tests on 186 insulators with lead, pooled over methods from PBE and r²SCAN to hybrids and G₀W₀, it took 0.3 eV off the gap in the median, and up to 1.4."]}, "structure": {"cell": {"a": 6.807, "b": 5.761, "c": 8.198}, "sites": [["Pb", "4c", 0.047, 0.25, 0.3602], ["Al", "4a", 0, 0, 0], ["B", "4c", 0.2714, 0.25, 0.7572], ["O", "4c", 0.1703, 0.25, 0.9042], ["O", "4c", 0.395, 0.25, 0.3919], ["O", "8d", 0.1759, 0.5421, 0.1836]], "relaxed_in": "vdW-DF-cx", "starting_structure": "a measured one from the Crystallography Open Database", "before_relaxation": {"space_group": "Pnma", "cell": {"a": 6.921, "b": 5.713, "c": 8.021}, "sites": [["Pb", "4c", 0.0623, 0.25, 0.3619], ["Al", "4a", 0, 0, 0], ["B", "4c", 0.2701, 0.25, 0.7585], ["O", "4c", 0.1669, 0.25, 0.9039], ["O", "4c", 0.4002, 0.25, 0.3885], ["O", "8d", 0.1722, 0.5436, 0.1844]]}}, "values": {"volume_Å3_per_atom": 11.48, "density_g_per_cm3": 6.38, "formation_energy_eV_per_atom": -2.415, "band_gap_eV": 2.77, "least_direct_gap_eV": 2.91, "magnetic_order": "none"}, "measured": ["Measured at an unlisted temperature: a = 6.921 Å, b = 5.713 Å and c = 8.021 Å (Park et al., Solid State Sciences 5, 565, 2003; COD 1533961). The relaxed volume is 1.4% larger. In the measured cell, the relaxed fractional coordinates put every atom within 0.11 Å of its measured place."], "notes_on_the_results": {"notes": ["Relaxed PbAlO(BO₃): space group Pnma, 28 atoms in the primitive cell, 11.48 Å³ per atom, 6.38 g/cm³", "Neighbours: Pb has 4 O (1 at 2.31, 1 at 2.38 and 2 at 2.39 Å) [PbO₄, all to one side, with angles of 68, 73, 90 and 123°]. Al has 6 O (2 at 1.84, 2 at 1.94 and 2 at 2.01 Å) [AlO₆ octahedron, angles 81 to 99°]. B has 3 O at 1.39 Å. O1 has 1 B at 1.39 Å and 2 Al at 2.01 Å. O2 has 2 Al at 1.84 Å (103° apart) and 2 Pb at 2.31 and 2.38 Å. O3 has 1 B at 1.39 Å, 1 Al at 1.94 Å (B–O–Al 127°) and 1 Pb at 2.39 Å. The shortest Al–Al distance is 2.88 Å, Pb–Al 3.30 Å and Pb–Pb 3.74 Å.", "Formation energy: −2.415 eV per atom, from fcc Pb (space group Fm-3m), fcc Al (space group Fm-3m), α-rhombohedral B (space group R-3m) and O₂ molecules.", "Magnetism: no moments survive from a start with parallel spins.", "Band gap (vdW-DF-cx): 2.77 eV, indirect, from Γ to a point near k = (0, 0.25, 0.25). The least direct gap is 2.91 eV, at a point near k = (0, 0.08, 0). Spin–orbit coupling, which is left out, may narrow this gap. In our tests on 186 insulators with lead, pooled over methods from PBE and r²SCAN to hybrids and G₀W₀, it took 0.3 eV off the gap in the median, and up to 1.4. Here k is in the reciprocal axes of the conventional cell."]}, "run_times": {"this_calculation": ["VASP, vdW-DF-cx single point, 2 runs (28 atoms): 2.6 min (16 k-points, spin-polarised, light settings) and 3.0 min (72 k-points) on 32 vCPUs (AMD EPYC).", "The learned potential PET-OMat, finite-difference Hessian to precondition DFT's relaxation (28 atoms): 11 s on 4 vCPUs (AMD EPYC).", "VASP, vdW-DF-cx relaxation (28 atoms, 16 k-points, 5 steps): 4.9 min on 32 vCPUs (AMD EPYC).", "VASP, vdW-DF-cx single point with band energies (28 atoms, 36 k-points, bands at 77 k-points): 4.6 min on 32 vCPUs (Intel Xeon).", "Together these used 8.0 vCPU-hours."]}}